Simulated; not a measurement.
{"subject": "Diffusion of one Y adatom on Os(0001)", "series": ["Adatoms on Os(0001), in which the adatom changes", "Y adatoms on metals' close-packed faces, in which the substrate's metal changes"], "substrate": "The cell has Os₆₄ and one adatom, in 10.92 × 10.92 Å at 60°, and is 22.0 Å high. It was cut from the hcp crystal (a = 2.731 Å in r²SCAN+rVV10, and r²SCAN+rVV10's c/a of 1.578), with close-packed rows along x, and its lowest 32 atoms are held. The clean slab was relaxed in each semilocal method, also from one random shake, which found nothing lower by over 0.02 eV. No other reconstruction was tried, whatever the real face does.", "method": {"r²SCAN+rVV10": "Plane-wave PAW in the DFT code, with a cutoff of 570 eV (the middle of a smooth one), 3 × 3 k-points centred on Γ, Gaussian smearing of 0.15 eV extrapolated to zero, and a dipole correction. Sites and saddles were run without spin, unless a test of each found a lower magnetic state. Each site and saddle is converged to 0.03 eV/Å on DFT's own forces, and each saddle's DFT curvature along its path is negative or nearly zero, unless a doubt says otherwise. Forces had an SCF tolerance of 1e-6 eV an atom, which is looser than the default. Each energy had the default, and the program's search for lower electronic states.", "PBEsol": "Converged in the same way at its own lattice constant (-0.1%), with a cutoff of 420 eV. Its points began at r²SCAN+rVV10's, and it had no search of its own for other sites or paths.", "RPBE": "Converged in the same way at its own lattice constant (+1.2%), with a cutoff of 420 eV. Its points began at r²SCAN+rVV10's, and it had no search of its own for other sites or paths.", "search": "The learned potential PET-MAD-S v1.6.0, corrected to this case's 14 r²SCAN+rVV10 points, proposed the structures. From 6 unlike places it found 2 sites and traced 2 paths between sites, and 4 exchanges with one surface atom, of which DFT followed the lowest if it came within about 0.6 eV of the hops. Every energy here is DFT's, but which sites a saddle joins, and the stability of each point in other directions, rest on that corrected potential. An exchange that DFT didn't follow can still end far below the adatom's lowest site.", "left_out": "The energies have no zero-point or thermal part, and no spin–orbit coupling. The cell is neutral, and the surface has no defects but those named."}, "known_errors": ["Against 87 measured barriers on flat faces, mostly of metals, r²SCAN+rVV10's median error is 26% (0.08 eV), more often too high than too low, which misses our mark of 20%. Between cases that share an adatom or a substrate and differ by over 0.1 eV, it has the right order in 169 of 186 pairs, with a mean error of 47% of the mean difference. The measurements have errors too, and those of different laboratories sometimes differ severalfold. On the 67 that all three have, the median errors are 25% in r²SCAN+rVV10, 26% in PBEsol and 19% in RPBE.", "Against 26 measured adsorption energies of metal atoms, nearly all on metals, r²SCAN+rVV10's median error is 26% (0.53 eV; always guessing the measured median gives 15%), and it binds too strongly in 21. That misses our mark of 10%.", "A harder search from other starts, begun on another potential, was made for 24 random cases of this sort. It changed none of 31 barriers by over 0.03 eV, and 2 more had a value in only one of the searches. Rearranged structures are only met by chance, and it met one over 0.1 eV below the usual search's lowest in 1 of those cases. In one its lowest site was 1.6 eV (20%) higher.", "In 15 random cases on flat metals, two more layers with a finer k-mesh and more vacuum changed barriers by a mean of 0.01 eV (2% of their mean size) and at most 0.03 eV, and adsorption energies by a mean of 0.04 eV (1% or less of their mean size) and at most 0.14 eV. In 1 case the larger cell gave no barrier. In one more the two cells' lowest sites were unlike structures, 2.8 eV apart.", "In 11 random cases on flat metals, a wider cell changed barriers by a mean of 0.01 eV (3% of their mean size) and at most 0.07 eV, and adsorption energies by a mean of 0.04 eV (1% of their mean size) and at most 0.11 eV. In one more the two cells' lowest sites were unlike structures, 1.1 eV apart."], "meanings": "An adsorption energy is from the clean slab and the free atom, and is negative where the atom binds. A barrier for hopping is the highest saddle on the lowest route that was found from the adatom's lowest site to a copy of it, less that site's energy. A structure counts as rearranged, and not as a site, if an atom of the slab has left its place, or if the adatom lies over 2 Å below where it would touch the slab from above (by covalent radii).", "energies_eV": {"barrier for hopping, in the easiest direction": {"r²SCAN+rVV10": 0.249, "PBEsol": 0.238, "RPBE": 0.224}, "adsorption energy": {"r²SCAN+rVV10": -6.446, "PBEsol": -6.573, "RPBE": -5.557}}, "agreement_between_methods": ["The barrier for hopping spans 0.025 eV among these 3 methods, or 11% of their mean size.", "The adsorption energy spans 1.016 eV among these 3 methods, or 16% of their mean size.", "They agree on the sign of each energy that more than one of them gives."], "rates_per_second": {"about": "At 25, 100, 250 and 400 °C, for crossing one copy of that saddle from the site that its barrier counts from, by transition-state theory with no tunnelling or recrossing. Every method takes r²SCAN+rVV10's prefactors, which treat the adatom alone, on a held slab, as a quantum harmonic oscillator. The prefactors haven't been checked against measurements, and an error of 0.1 eV in a barrier changes a rate 49-fold at 25 °C and 5.6-fold at 400 °C.", "hopping, in the easiest direction": {"prefactor": "2.0e12, 2.0e12, 2.0e12, 2.0e12 (from vibrations of 2.2, 2.2 and 6.2 THz at the site, and 2.4 and 6.2 THz across the saddle)", "r²SCAN+rVV10": "1.3e8, 8.8e8, 8.1e9, 2.8e10", "PBEsol": "1.9e8, 1.2e9, 1.0e10, 3.4e10", "RPBE": "3.3e8, 1.9e9, 1.4e10, 4.3e10", "fastest_over_slowest": "2.6, 2.2, 1.7, 1.5"}}, "routes_in_r²SCAN+rVV10": {"barrier for hopping, in the easiest direction": "Routes of this height span the whole plane. On the corrected potential one of them has 2 moves, of 1.6 and 1.6 Å, and advances by (2.7, 0.0) Å."}, "sites_and_saddles_in_r²SCAN+rVV10": {"lowest site": {"place": "an hcp hollow (above an atom of the second layer)", "nearest_neighbours_A": "3 Os at 2.76", "height_over_the_clean_slab's_outermost_atom_A": 2.22, "most_displaced_atom_of_the_slab": "Os, by 0.09 Å", "adatom's_Bader_charge_e": 1.51, "adatom's_Hirshfeld_moment_muB": 0.0, "change_in_the_work_function_eV": -1.76, "atoms_around_the_adatom_A": "Y 0.00 0.00 0.00; Os 0.00 1.67 -2.20; Os 1.44 -0.83 -2.20; Os -1.44 -0.83 -2.20; Os -2.73 1.58 -2.21; Os 2.73 1.58 -2.21; Os 0.00 -3.16 -2.21"}, "saddle of the hop": {"energy_over_the_lowest_site_eV": 0.249, "place": "0.3 Å from a bridge", "nearest_neighbours_A": "2 Os at 2.69, 1 Os at 3.04", "height_over_the_clean_slab's_outermost_atom_A": 2.25, "most_displaced_atom_of_the_slab": "Os, by 0.08 Å", "adatom's_Bader_charge_e": 1.52, "adatom's_Hirshfeld_moment_muB": 0.0, "change_in_the_work_function_eV": -1.79, "adatom's_rough_share_of_the_motion_along_the_path": 0.97, "atoms_around_the_adatom_A": "Y 0.00 0.00 0.00; Os 1.00 1.09 -2.24; Os -0.45 -1.41 -2.24; Os -1.80 1.04 -2.21; Os 2.34 -1.35 -2.22; Os -0.41 3.38 -2.25; Os -3.14 -1.34 -2.25"}, "other site 1": {"energy_over_the_lowest_site_eV": 0.231, "place": "an fcc hollow (above no atom of the second layer)", "nearest_neighbours_A": "3 Os at 2.77", "height_over_the_clean_slab's_outermost_atom_A": 2.25, "most_displaced_atom_of_the_slab": "Os, by 0.07 Å", "adatom's_Bader_charge_e": 1.52, "adatom's_Hirshfeld_moment_muB": 0.0, "change_in_the_work_function_eV": -1.79, "atoms_around_the_adatom_A": "Y 0.00 0.00 0.00; Os 0.00 -1.64 -2.23; Os 1.42 0.82 -2.23; Os -1.42 0.82 -2.23; Os 0.00 3.16 -2.24; Os 2.73 -1.58 -2.24; Os -2.73 -1.58 -2.24"}}, "clean_surface": {"work_function_eV": {"r²SCAN+rVV10": 5.48, "PBEsol": 5.47, "RPBE": 5.2}, "top_layer's_d_band_centre_from_the_Fermi_level_eV": {"r²SCAN+rVV10": {"Os": -1.7}}}, "free_atom": {"moment_muB": {"r²SCAN+rVV10": 1.0, "PBEsol": 1.0, "RPBE": 1.0}}, "run_times": ["r²SCAN+rVV10 relaxation of a bulk metal in the DFT code (2 atoms): 18 s on 8 vCPUs (AMD EPYC).", "r²SCAN+rVV10 relaxation of a clean slab (64 atoms): 483 s on 16 vCPUs (AMD EPYC).", "search for sites and paths on the learned potential PET-MAD-S v1.6.0 (65 atoms): 219 s on 8 vCPUs (Intel Xeon).", "r²SCAN+rVV10 single points that steer the search in the DFT code, 2 runs (65 atoms): 22 to 23 s each on one H100.", "search for sites and paths on the learned potential PET-MAD-S v1.6.0, corrected to the DFT points so far, 2 runs (65 atoms): 75 to 293 s each on 8 vCPUs (AMD EPYC, Intel Xeon).", "r²SCAN+rVV10 points that settle a minimum, and its search for lower states, in the DFT code, 2 runs (65 atoms): 59 to 62 s each on one H100.", "r²SCAN+rVV10 points that settle a saddle, and its search for lower states, in the DFT code (65 atoms): 66 s on one H100.", "r²SCAN+rVV10 single point of a clean slab, with the search for lower states, in the DFT code (64 atoms): 1,715 s on 16 vCPUs (Intel Xeon).", "r²SCAN+rVV10 states of a free atom in the DFT code (1 atoms): 90 s on 8 vCPUs (AMD EPYC).", "r²SCAN+rVV10 single points for the adatom's vibrations in the DFT code, 2 runs (65 atoms): 26 to 32 s each on one H100.", "PBEsol relaxation of a bulk metal in the DFT code (2 atoms): 9 s on 8 vCPUs (AMD EPYC).", "PBEsol relaxation of a clean slab, 2 runs (64 atoms): 23 to 319 s each on 16 vCPUs (AMD EPYC).", "PBEsol single point of a clean slab, with the search for lower states, in the DFT code (64 atoms): 318 s on 16 vCPUs (AMD EPYC).", "PBEsol states of a free atom in the DFT code (1 atoms): 35 s on 8 vCPUs (Intel Xeon).", "PBEsol points that settle a minimum, and its search for lower states, in the DFT code, 2 runs (65 atoms): 30 to 31 s each on one H100.", "PBEsol points that settle a saddle, and its search for lower states, in the DFT code (65 atoms): 39 s on one H100.", "RPBE relaxation of a bulk metal in the DFT code (2 atoms): 9 s on 8 vCPUs (AMD EPYC).", "RPBE relaxation of a clean slab, 2 runs (64 atoms): 32 to 323 s each on 16 vCPUs (AMD EPYC).", "RPBE single point of a clean slab, with the search for lower states, in the DFT code (64 atoms): 361 s on 16 vCPUs (AMD EPYC).", "RPBE states of a free atom in the DFT code (1 atoms): 20 s on 8 vCPUs (AMD EPYC).", "RPBE points that settle a minimum, and its search for lower states, in the DFT code, 2 runs (65 atoms): 34 to 43 s each on one H100.", "RPBE points that settle a saddle, and its search for lower states, in the DFT code (65 atoms): 30 s on one H100."]}